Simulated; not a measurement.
{"formula": "InAlP2", "space_group": "P-4m2", "property": "point defect", "of": {"defect": "Sn on In's site"}, "method": {"name": "HSE06 supercell at one k-point, with the atoms relaxed from where r²SCAN left them after a search in PBEsol, and corrected for its size, with r²SCAN's changes of energy in a larger supercell of 96 atoms", "program": "VASP 6.6.1, with our DFT code for the band gap and the permittivities, and pydefect 0.10.1 for the correction", "known_error": "Twenty donors' levels were 0.13 eV from measured ones on average, but the eight deeper than 0.1 eV were 0.3 off and the worst 1.2; those tests had no larger supercell and no relaxation in the hybrid."}, "notes": ["Charges from +1 to −1 were calculated, in a supercell of 48 atoms whose images lie 10.6 Å apart. There, at one mean-value k-point, away from Γ, VASP relaxed eleven defect structures with PBEsol, and then, with r²SCAN, the best at each charge that the defect held. A relaxation stops, often at its first step in the second functional, once it is predicted to gain under 4 meV more in the first or 8 meV in the second, and that gain is counted. One that runs out of steps may have up to 50 meV left. The size correction (after Kumagai and Oba) uses a static permittivity of 10.9.", "Only the nearest neighbours are listed, so longer bonds may be left out.", "The remaining notes are on the crystal's structure and ground state.", "The gap in r²SCAN is typically 20 to 30% too narrow, by our tests."], "caution": "Some of these results are doubtful; see the notes after them.", "structure": {"cell": {"a": 4.017, "c": 5.693}, "sites": [["In", "1a", 0, 0, 0], ["Al", "1c", 0.5, 0.5, 0.5], ["P", "2g", 0, 0.5, 0.2725]], "relaxed_in": "r²SCAN", "starting_structure": "a calculated one, made by putting other elements into a structure from the Materials Project or the Crystallography Open Database and relaxing it with the learned potential PET-OMat"}, "values": {"host_band_gap_eV": 2.27, "stable_charges": [1, 0], "further_charges_may_be_stable": true, "transition_levels": [{"charges": "+1/0", "above_valence_band_eV": null, "below_conduction_band_eV": null}]}, "ground_state": {"method": "r²SCAN", "program": "our DFT code", "energy_above_hull_meV_per_atom": 14, "magnetic_order": "none"}, "notes_on_the_results": {"notes": ["VASP then relaxed the perfect cell and four of the defect's structures in HSE06, on the same lattice. The perfect cell's atoms hardly moved. The valence-band top is the perfect cell's highest level, moved by r²SCAN's step from its k-point to the true top, and the gap of 2.3 eV is HSE06's by our DFT code.", "With r²SCAN, VASP also relaxed the states that are stable or nearly so in a larger supercell, of 96 atoms whose images lie 13.9 Å apart, and corrected them likewise. That changed their energies by −0.02 eV at +1 and −0.01 eV at 0. HSE06 wasn't run in that cell, and its energies at those charges are given the same changes.", "As the Fermi level rises through the gap, the defect's charge goes from +1 to 0. (+1/0) isn't settled: at a charge of 0, the study in r²SCAN, with self-interaction taken out, traps its electron, and the hybrid binds it less than that study does, and by under 0.6 eV if at all, starting from a structure from that study. It isn't known whether the defect can turn negative.", "Counting from the valence-band top, the study from r²SCAN's energies, in the same gap, has (+1/0) at 1.88 eV. That study's energy at a charge of 0 isn't plain r²SCAN's, whose self-interaction tends to spread a carrier. The trapped electron's energy is taken from its orbital, as calculated in the same structure without that carrier. Not all of that study's levels are settled.", "At a charge of +1, it has 4 P at 2.51 Å, where In had 4 P at 2.54 Å.", "At a charge of −1 it can rearrange, but the best such structure that was found misses being stable by 0.15 eV where it comes nearest: it has 4 P at 2.55 to 3.11 Å, where In had 4 P at 2.54 Å, and lies 0.9 Å off the site.", "The defect's own relaxation in HSE06 gained 0.00 eV at +1 and 0.02 eV at −1. With self-interaction taken out, the study in r²SCAN traps an electron 0.39 eV from the conduction-band bottom, at a charge of 0. Methods can differ by half an eV or more on such a carrier, even on one structure.", "These further numbers aren't settled. A state at a charge of 0 isn't counted, since a carrier is bound less than in r²SCAN with its self-interaction taken out. If it is counted, then by HSE06's own states, at +1, 0 and −1, (+1/0) lies 0.13 eV below the conduction-band bottom.", "No starting structure put a second electron into the first one's distortion, so a state with two may lie lower than any here, which would deepen its level or add one.", "The remaining notes are on the crystal's structure and ground state.", "Another structure of this formula, one from Alexandria in space group I-42d, lies 14 meV per atom below the crystal."]}, "run_times": {"this_property": ["Our DFT code, r²SCAN single point (4 atoms, 96 k-points): 8 s on 4 vCPUs (Intel Xeon Platinum 8259CL).", "Our DFT code, HSE06 single point with band energies (4 atoms, 108 k-points, bands at 2 k-points): 9 s on 16 vCPUs (AMD EPYC).", "Our DFT code, r²SCAN single point with band energies (4 atoms, 245 k-points, bands at 4 k-points): 7 s on 4 vCPUs (AMD EPYC 7R43).", "Our DFT code, r²SCAN DFPT Γ-point phonons, permittivity and Born charges with their ground state (4 atoms, 150 k-points, 700-point k-mesh for the density and further k-points of its own for the field's response): 51 s on 4 vCPUs (Intel Xeon).", "pydefect, finite-size charge corrections, 19 runs: 2 s each on 4 vCPUs (AMD EPYC), summing to 38 s.", "Its runs, timed or not, include those on the perfect crystal, and the semilocal search for the defect's structures."]}}